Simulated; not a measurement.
{"material": "amorphous In₆₄Zn₃₆ oxide", "family": "amorphous oxide semiconductors", "design": {"base": "In", "second": "Zn", "second_percent": 36, "third": null, "third_percent": 0, "fourth": null, "fourth_percent": 0}, "nominal_atomic_percent": {"In": 27.59, "O": 56.9, "Zn": 15.52}, "method": "The learned potential PET-MAD-S 1.6 cooled 6 melts of about 101 atoms (starting temperature 3200 to 3600 K) at 70 to 80 K/ps, with its pressure corrected to DFT's, to 45% of their starting temperature, and then to 300 K in a few ps. r²SCAN+rVV10 then relaxed each glass's atoms and volume at 0 K. Springs kept the hot anions from pairing. So fast a quench leaves more disorder than a real glass has, and the composition may really crystallise or unmix. VASP then calculated the cells in r²SCAN+rVV10 at one k-point, without spin. A cell counts as relaxed if no force is over 0.15 eV/Å. A learned potential proposes how the ions follow a strain or a field, and directions in which it slides are pinned. That can leave one cell's modulus a fifth too high. The moduli are Voigt's averages, an upper bound. Neighbours are counted within 1.32 times the cation's usual distance to its three nearest anions, and their means are over the cations. The mean bond length averages each kind of bond's median. The formation energy is from the elements' crystals and molecules, whose runs had their own cutoff and k-meshes, with no correction. The electrons' responses are plain r²SCAN's. ε∞ is from our DFT code, by perturbation theory on a 3×3×3 mesh, with the cells as VASP had relaxed them. The ions' part of κ is VASP's, with Born charges from a finite field at one k-point. The spectrum is VASP's, of independent electrons on a 3×3×3 mesh, with the empty bands raised by HSE06's shift. Tauc's line is fitted where α is 30,000 to 200,000 per cm, and no gap is given where it ends well below the cells' lowest transitions. The index is at 633 nm, from our DFT code's ε∞, with that spectrum's dispersion.", "check_against_measurements": {"summary": "Against measurements on dense films and bulk glasses of oxides and oxynitrides, this method's mean error, and its root-mean-square error in a change, were: density 1% low and 5% (45 cases); Young's modulus 18% low and 21% (29 cases); index 1% high and 3% (34 cases); dielectric constant κ 3% low and 37% (76 cases); Tauc gap 13% low and 23% (31 cases, and 1 with no value). Over amorphous materials of all sorts, they were 1% high and 2% for 50 bond lengths, and 1% high and 13% for 53 coordination numbers. No formation energy or thermal conductivity was compared. Those cases had ε∞ from VASP's finite field at one k-point, so the index and κ with our DFT code's ε∞ haven't been compared with measurements.", "properties": {"density": {"bar": "met", "least_change_taken_as_resolved": "12%"}, "Young's modulus": {"bar": "missed, with an error in a change of 21% (23% among films), against a bar of 11% and 64% for predicting no change", "least_change_taken_as_resolved": "26%"}, "refractive index": {"bar": "missed, with an error in a change of 4.1% among films, against a bar of 3.5% and 19% for predicting no change", "least_change_taken_as_resolved": "7%"}, "dielectric constant κ": {"bar": "missed, with an error in a change of 37% (45% among films), against a bar of 15% and 90% for predicting no change", "least_change_taken_as_resolved": "57%"}, "mean bond length": {"bar": "missed, with an error in a change of 2.7% among films, against a bar of 2% and 22% for predicting no change", "least_change_taken_as_resolved": "4%"}, "mean coordination number": {"bar": "missed, with an error in a change of 13% (15% among films), against a bar of 10% and 69% for predicting no change", "least_change_taken_as_resolved": "17%"}}}, "density_g_per_cm3": {"mean": 6.553, "standard_error": 0.041, "cells": 6}, "youngs_modulus_gpa": {"mean": 101.559, "standard_error": 5.695, "cells": 6}, "refractive_index": {"mean": 2.228, "standard_error": 0.002, "cells": 4}, "static_dielectric_constant": {"mean": 16.081, "standard_error": 0.963, "cells": 4}, "mean_coordination": {"mean": 5.118, "standard_error": 0.051, "cells": 6}, "mean_bond_length_angstrom": {"mean": 2.111, "standard_error": 0.004, "cells": 6}, "formation_energy_ev_per_atom": {"mean": -1.697, "standard_error": 0.007, "cells": 6}, "reuss_lower_bound_on_youngs_modulus_gpa": 91.647, "neighbours": {"In": {"O": {"number": 5.53, "median_distance_angstrom": 2.159}}, "O": {"In": {"number": 2.685, "median_distance_angstrom": 2.159}, "Zn": {"number": 1.191, "median_distance_angstrom": 2.003}}, "Zn": {"O": {"number": 4.383, "median_distance_angstrom": 2.003}}}, "notes_on_the_results": {"remarks": ["HSE06's highest filled and lowest empty levels at Γ, which may be a defect's, lie 1.96, 1.87, 1.94, 1.84 eV apart in the cells. It puts the six levels on each side of the gap 1.15 eV further apart, on average, than r²SCAN does.", "No Tauc gap is given, since the fitted line ends below the cells' lowest transitions.", "The cells' own indices are 2.228, 2.223, 2.228, 2.232, and those cells' mean density is 6.578 g/cm³.", "These cells' mean spectrum absorbs at the index's wavelength (α is about 2,000 cm⁻¹), so that figure is the real part."]}, "run_times": ["r²SCAN response to a field in our DFT code, 4 runs (100 to 102 atoms): 30 to 31 s each on one H100."]}